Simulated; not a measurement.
{"material": "Cmcm Pd₃Te₂(010) on Pm-3n V₃Ge(110)", "family": "joints between two conductors", "design": {"substrate": "V3Ge", "film": "Pd3Te2", "fit": 1}, "method": "One abrupt interface between two stoichiometric slabs in vacuum, at 0 K, with the film strained to the substrate. Indices are on the axes of each space group's standard setting. Each crystal was relaxed beforehand in r²SCAN+rVV10 in VASP. The learned potential PET-MAD ranked its faces and endings, and with D3 chose the arrangement, and but for magnetic metals and some other magnets set the film's thinning and inner displacements and each slab's far face, which DFT holds as they are. r²SCAN+rVV10 in our DFT code (PAW, 480 eV, dipole correction) relaxed up to 6 Å on each side of the interface, and the same atoms of each slab alone, for up to three pairs of endings. The values are those of the pair with the highest work of separation less the cost of its two cuts, which is the potential's less what the bare slabs gain in DFT.", "check_against_measurements": {"summary": "The works were compared with published values for 30 pairs. The 6 pairs of solid elements, whose values rest on estimated surface energies, were 0.27 J/m² off (root mean square), but the 24 of a metal on a carbide, nitride or boride, mostly measured as liquid drops and then raised by 28% (the median by which the solid metals' calculated surface energies exceed their liquids' measured surface tensions), were 1.3 J/m² too high on average, and their differences hardly beat predicting none (1.15 against 1.26 J/m²). The work functions of 41 faces, nearly all of elements, were 0.31 eV off, and 0.11 eV too low on average. Works between other compounds, and the distance, are unchecked. About a fifth of the library was added after this comparison: most of its magnets, ordered alloys and semimetals, every crystal of over 24 atoms, and those with Pr, Nd or a noble gas.", "properties": {"work of separation": {"bar": "missed, with an error in a change of 1.18 J/m², against a bar of 0.45 and 1.44 for predicting no change", "least_change_taken_as_resolved": "1.45 J/m²"}, "contact potential": {"bar": "missed, with an error in a change of 0.41 eV, against a bar of 0.30 and 0.82 for predicting no change", "least_change_taken_as_resolved": "0.45 eV"}}}, "warnings": ["V₃Ge is taken to have no magnetic order, and so has no spin here, whether or not r²SCAN would give it a moment.", "Nothing tests how far the two crystals would react in time, or whether this interface could be grown. Other faces, endings or oxygen contents can give very different values."], "caution": "Some of these results are doubtful; see the notes after them.", "substrate": {"formula": "V3Ge", "space_group": "Pm-3n", "lattice_lengths_A": [4.73, 4.73, 4.73], "face": "(110)", "cells_in_the_ending": 1, "outer_planes_before_relaxing": "V₂, V₂ at 0.8 Å, V₂ at 1.7 Å, Ge₂ at 2.5 Å", "on_the_relaxed_bare_face": "each element's outermost atom lies at a depth of 0.0 Å for V and 2.4 Å for Ge", "bare_work_function_eV": 3.84}, "film": {"formula": "Pd3Te2", "space_group": "Cmcm", "lattice_lengths_A": [3.875, 12.691, 7.969], "face": "(010)", "cells_in_the_ending": 1, "outer_planes_before_relaxing": "Pd₂, Te₂ at 1.1 Å, Pd₂ at 2.2 Å", "on_the_relaxed_bare_face": "each element's outermost atom lies at a depth of 0.0 Å for Te and 0.7 Å for Pd", "note": "The lattice lengths are the unstrained crystal's, and the bare levels the strained film's.", "bare_work_function_eV": 4.92}, "fit": "3 cells of Pd₃Te₂(010) on 3 of V₃Ge(110), with [001] along [1-11], in 94.9 Å² and 156 atoms; the film is strained by +2.8% and −0.3% in the plane and −1.3% along its normal", "values": {"work_of_separation_J_per_m2": 3.84, "shortest_distance_across_A": 2.53, "contact_potential_eV": 1.08}, "standard_errors": {"work_of_separation_J_per_m2": 0.05, "contact_potential_eV": 0.03, "shortest_distance_across_A": 0.01}, "definitions": {"work_of_separation_J_per_m2": "The energy to part the interface into two relaxed slabs, with the film still strained.", "shortest_distance_across_A": "The shortest distance between an atom of the substrate and one of the film.", "contact_potential_eV": "The film's work function less the substrate's, on the bare faces that join.", "standard_errors": "Rough allowances for tied endings, a field in a slab, charge in r²SCAN's bands or a semimetal's gap on the k-mesh. They aren't statistical, and leave out the method's own error."}, "search": ["the learned potential PET-MAD, with D3's dispersion, relaxed 72 placings of 9 pairs of endings, and has a work of separation of 4.32 J/m² for this one", "V₃Ge ends, before relaxing and in one cell of its face, in V₂, V₂ at 0.8 Å, V₂ at 1.7 Å, Ge₂ at 2.5 Å", "Pd₃Te₂ ends, before relaxing and in one cell of its face, in Pd₂, Te₂ at 1.1 Å, Pd₂ at 2.2 Å"], "other_endings": ["in the same DFT with Pd₃Te₂ ending in Te, Pd₂ at 1.2 Å, Pd at 2.9 Å (the cut goes through a plane of Te₂, and leaves it partly filled, with Te), which ranks 0.05 J/m² behind: contact potential +1.14 eV and work of separation 3.95 J/m², with a bare work function of 4.98 eV for Pd₃Te₂ and Pd–V nearest across (its joined cell's furthest atom, of Pd, moved 4.16 Å; less sure, for a rearranged joined cell, the start of a reaction or of mixing and a slab that may have changed form)", "in the same DFT with Pd₃Te₂ ending in Pd, Te₂ at 0.4 Å, Pd at 0.8 Å, Pd₂ at 2.5 Å, which ranks 0.23 J/m² behind: contact potential +1.12 eV and work of separation 3.69 J/m², with a bare work function of 4.96 eV for Pd₃Te₂ and Pd–V nearest across (its joined cell's furthest atom, of Pd, moved 2.24 Å; less sure, for a rearranged joined cell, a rearranged bare slab and a slab that may have changed form)", "another pair of endings ties with the first, in this ranking or in the potential's alone, so its values could have come first"], "bonding": "shortest distance across 2.53 Å (Pd–V, the film's atom first); contacts within 1.17 times their covalent radii and 0.7 Å of both atoms' shortest: Pd–V 41.1 per nm² at 2.53–3.30 Å, Te–V 20.0 per nm² at 2.67–3.20 Å", "structure": {"cell_A": [[4.73, 6.689, 0.0], [-9.46, 6.689, 0.0], [0.0, 0.0, 38.4]], "symbols": "Ge Ge V V V V V V Ge Ge V V V V V V Ge Ge V V V V V V Ge Ge V V V V V V Ge Ge V V V V V V Ge Ge V V V V V V Ge Ge V V V V V V Ge Ge V V V V V V Ge Ge V V V V V V Ge Ge V V V V V V Ge Ge V V V V V V Ge Ge V V V V V V Pd Te Te Pd Pd Pd Te Te Pd Pd Pd Te Te Pd Pd Pd Te Te Pd Pd Pd Te Te Pd Pd Pd Te Te Pd Pd Pd Te Te Pd Pd Pd Te Te Pd Pd Pd Te Te Pd Pd Pd Te Te Pd Pd Pd Te Te Pd Pd Pd Te Te Pd Pd", "substrate_atoms": 96, "positions_from_the_learned_potential_A": [[-4.73, 6.64, 7.25], [-2.37, 10.07, 7.25], [-7.09, 5.94, 7.93], [-4.73, 10.78, 7.93], [-3.55, 8.36, 8.8], [-1.18, 8.36, 8.8], [-2.36, 10.95, 9.63], [-4.73, 12.46, 9.63], [-4.73, 10.02, 10.46], [-2.36, 6.7, 10.46], [-2.36, 9.19, 11.27], [-4.73, 7.53, 11.27], [-3.55, 11.7, 12.12], [-5.91, 5.02, 12.12], [-2.36, 7.53, 12.95], [-4.73, 9.2, 12.95], [-4.73, 6.69, 13.78], [-2.36, 10.03, 13.78], [-7.1, 5.86, 14.59], [-4.73, 10.86, 14.59], [-3.55, 8.36, 15.43], [-1.18, 8.37, 15.42], [-2.37, 10.87, 16.31], [-4.73, 12.54, 16.31], [-4.72, 10.02, 17.07], [-2.38, 6.7, 17.06], [-2.36, 9.11, 17.95], [-4.75, 7.56, 17.96], [-3.54, 11.67, 18.77], [-5.96, 4.98, 18.72], [-2.37, 7.46, 19.58], [-4.7, 9.27, 19.56], [-4.73, 13.33, 7.25], [2.36, 3.38, 7.25], [2.37, 5.94, 7.93], [-0.0, 4.09, 7.93], [-8.28, 8.36, 8.8], [-5.91, 8.36, 8.8], [2.37, 4.26, 9.63], [0.0, 5.77, 9.63], [-0.0, 3.33, 10.46], [-7.09, 6.7, 10.46], [-7.09, 9.19, 11.27], [0.0, 0.84, 11.27], [1.18, 5.01, 12.12], [-5.91, 11.7, 12.12], [-7.09, 7.53, 12.95], [-0.0, 2.51, 12.95], [0.0, 0.0, 13.78], [2.36, 3.34, 13.78], [2.37, 5.86, 14.58], [0.0, 4.18, 14.57], [-8.26, 8.35, 15.43], [-5.92, 8.35, 15.44], [2.39, 4.19, 16.3], [-0.0, 5.86, 16.29], [0.02, 3.35, 17.03], [-7.1, 6.67, 17.09], [-7.09, 9.13, 17.96], [-0.0, 0.91, 17.95], [1.2, 5.03, 18.7], [-5.91, 11.7, 18.65], [-7.16, 7.5, 19.58], [0.08, 2.61, 19.48], [0.0, 6.64, 7.25], [-2.37, 3.38, 7.25], [-2.36, 5.94, 7.93], [-4.73, 4.09, 7.93], [1.18, 8.36, 8.8], [-1.18, 1.67, 8.8], [-2.36, 4.26, 9.63], [-4.73, 5.77, 9.63], [-0.0, 10.02, 10.46], [2.36, 6.7, 10.46], [-2.36, 2.5, 11.27], [0.0, 7.53, 11.27], [-3.55, 5.01, 12.12], [-1.18, 5.02, 12.12], [2.36, 7.53, 12.95], [-0.0, 9.2, 12.95], [-0.0, 6.69, 13.78], [-2.36, 3.34, 13.78], [-2.36, 5.86, 14.58], [-4.73, 4.18, 14.58], [1.18, 8.37, 15.42], [-1.18, 1.67, 15.42], [-2.37, 4.2, 16.28], [-4.74, 5.85, 16.29], [-4.73, 3.36, 17.07], [2.36, 6.7, 17.05], [-2.36, 2.47, 17.9], [-0.0, 7.62, 17.92], [-3.56, 5.03, 18.7], [-1.12, 5.07, 18.61], [2.34, 7.48, 19.52], [0.03, 9.24, 19.55], [-8.14, 7.9, 31.15], [-5.41, 8.43, 30.98], [-3.0, 11.84, 30.98], [-5.78, 11.25, 30.48], [-9.06, 6.63, 28.91], [-7.25, 9.18, 28.91], [-5.79, 11.25, 27.89], [-0.27, 2.33, 27.72], [-3.34, 11.36, 26.74], [-5.08, 8.92, 26.74], [-6.65, 7.06, 25.07], [-7.03, 9.79, 24.77], [-4.49, 13.01, 25.0], [1.68, 5.8, 24.33], [3.56, 7.36, 23.14], [-0.05, 4.33, 21.68], [2.14, 5.8, 21.56], [0.77, 1.88, 22.01], [4.66, 6.66, 20.44], [-7.01, 10.07, 20.46], [-1.84, 3.44, 31.15], [0.9, 3.97, 30.98], [3.31, 7.38, 30.98], [0.53, 6.79, 30.48], [-2.75, 2.17, 28.91], [-0.95, 4.72, 28.91], [0.52, 6.79, 27.89], [-3.42, 4.56, 27.72], [2.97, 6.9, 26.74], [1.23, 4.46, 26.74], [-0.46, 2.53, 25.11], [-0.91, 5.07, 24.29], [1.64, 8.57, 24.79], [-2.22, 9.08, 24.97], [-4.68, 4.26, 21.68], [-2.35, 5.82, 21.9], [-1.13, 8.27, 22.28], [-2.27, 3.45, 20.45], [1.4, 8.49, 22.07], [-0.06, 6.71, 20.38], [-4.99, 5.67, 31.15], [-2.26, 6.2, 30.98], [0.16, 9.61, 30.98], [-2.63, 9.02, 30.48], [-5.9, 4.4, 28.91], [-4.1, 6.95, 28.91], [-2.63, 9.02, 27.89], [-6.58, 6.79, 27.72], [-0.18, 9.13, 26.74], [-1.93, 6.69, 26.74], [-3.53, 4.6, 24.85], [-4.03, 7.22, 24.71], [-6.11, 4.65, 23.99], [-4.49, 10.41, 24.24], [-7.09, 5.73, 21.56], [-6.28, 8.22, 22.55], [-4.54, 10.87, 21.62], [-4.77, 6.68, 20.55], [-2.28, 9.95, 20.44], [-3.68, 8.35, 22.34]], "relaxed_positions_A": [[-4.73, 6.64, 7.25], [-2.37, 10.07, 7.25], [-7.09, 5.94, 7.93], [-4.73, 10.78, 7.93], [-3.55, 8.36, 8.8], [-1.18, 8.36, 8.8], [-2.36, 10.95, 9.63], [-4.73, 12.46, 9.63], [-4.73, 10.02, 10.46], [-2.36, 6.7, 10.46], [-2.36, 9.19, 11.27], [-4.73, 7.53, 11.27], [-3.55, 11.7, 12.12], [-5.91, 5.02, 12.12], [-2.36, 7.53, 12.95], [-4.73, 9.2, 12.95], [-4.73, 6.69, 13.78], [-2.36, 10.03, 13.78], [-7.09, 5.85, 14.6], [-4.73, 10.86, 14.6], [-3.56, 8.36, 15.44], [-1.19, 8.37, 15.44], [-2.36, 10.86, 16.31], [-4.73, 12.53, 16.31], [-4.72, 10.02, 17.07], [-2.38, 6.69, 17.08], [-2.36, 9.12, 17.95], [-4.74, 7.56, 17.97], [-3.56, 11.68, 18.82], [-5.98, 4.97, 18.76], [-2.4, 7.41, 19.61], [-4.68, 9.3, 19.54], [-4.73, 13.33, 7.25], [2.36, 3.38, 7.25], [2.37, 5.94, 7.93], [-0.0, 4.09, 7.93], [-8.28, 8.36, 8.8], [-5.91, 8.36, 8.8], [2.37, 4.26, 9.63], [0.0, 5.77, 9.63], [-0.0, 3.33, 10.46], [-7.09, 6.7, 10.46], [-7.09, 9.19, 11.27], [0.0, 0.84, 11.27], [1.18, 5.01, 12.12], [-5.91, 11.7, 12.12], [-7.09, 7.53, 12.95], [0.0, 2.51, 12.95], [0.0, 0.0, 13.78], [2.36, 3.34, 13.78], [2.37, 5.85, 14.59], [-0.0, 4.18, 14.58], [-8.27, 8.35, 15.44], [-5.92, 8.35, 15.44], [2.38, 4.19, 16.29], [-0.0, 5.87, 16.29], [0.01, 3.37, 17.04], [-7.1, 6.67, 17.1], [-7.12, 9.14, 17.96], [0.01, 0.91, 17.95], [1.2, 5.02, 18.77], [-5.91, 11.7, 18.67], [-7.18, 7.45, 19.58], [0.11, 2.66, 19.48], [0.0, 6.64, 7.25], [-2.37, 3.38, 7.25], [-2.36, 5.94, 7.93], [-4.73, 4.09, 7.93], [1.18, 8.36, 8.8], [-1.18, 1.67, 8.8], [-2.36, 4.26, 9.63], [-4.73, 5.77, 9.63], [-0.0, 10.02, 10.46], [2.36, 6.7, 10.46], [-2.36, 2.5, 11.27], [0.0, 7.53, 11.27], [-3.55, 5.01, 12.12], [-1.18, 5.02, 12.12], [2.36, 7.53, 12.95], [0.0, 9.2, 12.95], [0.0, 6.69, 13.78], [-2.36, 3.34, 13.78], [-2.36, 5.86, 14.6], [-4.74, 4.18, 14.6], [1.19, 8.37, 15.43], [-1.18, 1.67, 15.42], [-2.37, 4.2, 16.29], [-4.74, 5.84, 16.31], [-4.73, 3.36, 17.08], [2.36, 6.69, 17.05], [-2.36, 2.47, 17.93], [-0.01, 7.6, 17.92], [-3.56, 5.03, 18.73], [-1.1, 5.07, 18.67], [2.34, 7.45, 19.52], [0.05, 9.27, 19.58], [-8.1, 7.95, 31.21], [-5.36, 8.48, 31.04], [-2.95, 11.89, 31.04], [-5.73, 11.3, 30.55], [-9.01, 6.68, 28.98], [-7.21, 9.23, 28.97], [-5.74, 11.3, 27.95], [-0.22, 2.38, 27.79], [-3.29, 11.41, 26.81], [-5.03, 8.97, 26.81], [-6.69, 7.04, 25.13], [-7.0, 9.75, 24.86], [-4.54, 12.97, 25.03], [1.76, 5.82, 24.43], [3.56, 7.41, 23.18], [-0.05, 4.36, 21.69], [2.12, 5.83, 21.66], [0.77, 1.91, 22.04], [4.66, 6.66, 20.49], [-6.96, 10.06, 20.51], [-1.79, 3.49, 31.21], [0.95, 4.02, 31.04], [3.36, 7.43, 31.04], [0.57, 6.84, 30.55], [-2.7, 2.22, 28.98], [-0.9, 4.77, 28.97], [0.57, 6.84, 27.95], [-3.38, 4.61, 27.79], [3.02, 6.95, 26.81], [1.28, 4.51, 26.81], [-0.41, 2.54, 25.19], [-0.87, 5.08, 24.34], [1.71, 8.63, 24.83], [-2.16, 9.02, 25.01], [-4.7, 4.24, 21.71], [-2.36, 5.81, 21.94], [-1.16, 8.24, 22.44], [-2.26, 3.44, 20.49], [1.37, 8.51, 22.13], [-0.09, 6.76, 20.41], [-4.94, 5.72, 31.21], [-2.21, 6.25, 31.04], [0.21, 9.66, 31.04], [-2.58, 9.07, 30.55], [-5.85, 4.45, 28.98], [-4.05, 7.0, 28.97], [-2.58, 9.07, 27.95], [-6.53, 6.84, 27.79], [-0.14, 9.18, 26.81], [-1.88, 6.74, 26.81], [-3.49, 4.64, 24.88], [-4.05, 7.26, 24.78], [-6.09, 4.65, 24.06], [-4.42, 10.37, 24.35], [-7.09, 5.69, 21.59], [-6.3, 8.2, 22.63], [-4.52, 10.83, 21.73], [-4.8, 6.68, 20.57], [-2.26, 9.89, 20.48], [-3.71, 8.31, 22.36]], "largest_force_eV_per_A": 0.029}, "notes_on_the_results": {"warnings": ["The joined cell has rearranged, moving an atom of Pd in Pd₃Te₂ by 1.9 Å, and another search could end elsewhere.", "Alone, the slab of Pd₃Te₂ has rearranged, moving an atom of Pd by 2.1 Å, much as in the joined cell. Its bare levels are that slab's, and the work is measured against it.", "In the joined cell, through much of the slab of Pd₃Te₂, some distances between neighbours have changed by about 0.5 Å beyond any strain, so it may no longer have the structure that is named."]}, "run_times": ["structure search with the learned potential PET-MAD and D3 (156 atoms): 596 s on 16 vCPUs (AMD EPYC).", "r²SCAN+rVV10 relaxation of a slab in our DFT code, 7 runs (60 to 156 atoms): 78 to 548 s each on 16 vCPUs (AMD EPYC, Intel Xeon).", "r²SCAN+rVV10 single point of a slab in our DFT code, 3 runs (156 atoms): 284 to 364 s each on 60 vCPUs (AMD EPYC, Intel Xeon).", "r²SCAN+rVV10 single point of a slab in our DFT code, 4 runs (60 to 96 atoms): 111 to 145 s each on 16 vCPUs (AMD EPYC)."]}